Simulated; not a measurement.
{"formula": "BaVO3Cl", "space_group": "Pnma", "property": "dielectric response", "method": {"name": "r²SCAN perturbation theory, at 0 K", "program": "dft", "known_error": "In our tests against measurements, in r²SCAN, electronic permittivities under 5, in transition metals' compounds, were typically 10% off (4 crystals), and static ones under 20 were 4% off (85, mostly measured at room temperature)."}, "notes": ["The indices and the reflectance, at normal incidence, hold well below the gap and above the vibrations, and the polarisability is by Clausius and Mossotti's relation. A single permittivity is a mean over directions, and the single index and the reflectance follow from the mean electronic permittivity. The principal indices are listed lowest first, and the birefringence is their spread.", "Tensors have x along a and y in the plane of a and b, and a Born tensor is that of the atom at its site's listed position, with a row for each direction of the field. An element's sites are numbered in the structure's order.", "The listed frequencies are harmonic, at Γ and transverse, with each degenerate set given once. Stability away from Γ wasn't calculated.", "The remaining notes are on the crystal's structure and ground state.", "In our tests on thirteen oxides of pentavalent V, the gap in r²SCAN was from 13% narrower than the measured one to 30% wider, and more often wider."], "values": {"static_permittivity": 12.7, "electronic_permittivity": 3.81, "ionic_permittivity": 8.87, "refractive_index": 1.95, "principal_refractive_indices": [1.851, 1.86, 2.132], "birefringence": 0.281, "reflectance_below_the_gap": 0.104, "electronic_polarisability_Å3_per_formula_unit": 11.8, "static_permittivity_tensor": [[8.79, 0, 0], [0, 20.7, 0], [0, 0, 8.5]], "electronic_permittivity_tensor": [[3.46, 0, 0], [0, 4.55, 0], [0, 0, 3.43]], "born_charges_e": [{"site": "Ba", "mean": 2.83, "tensor": [[3.03, 0, -0.02], [0, 2.59, 0], [-0.08, 0, 2.86]]}, {"site": "V", "mean": 4.2, "tensor": [[2.76, 0, 0.31], [0, 6.87, 0], [0.32, 0, 2.96]]}, {"site": "O1", "mean": -1.45, "tensor": [[-1.51, 0, -1.0], [0, -0.83, 0], [-1.03, 0, -2.03]]}, {"site": "O2", "mean": -2.14, "tensor": [[-1.46, 0.3, 0.34], [0.6, -3.66, 0.82], [0.39, 0.34, -1.3]]}, {"site": "Cl", "mean": -1.29, "tensor": [[-1.36, 0, 0.01], [0, -1.31, 0], [-0.08, 0, -1.2]]}], "infrared_active_frequencies_cm-1": [71, 73, 90, 106, 111, 115, 122, 135, 137, 155, 166, 171, 208, 261, 264, 273, 381, 414, 424, 528, 597, 622, 762, 768, 972, 984], "permittivity_that_each_adds": [0.0, 0.0, 0.33, 0.17, 0.02, 0.97, 0.92, 0.51, 0.15, 0.2, 0.33, 0.01, 0.3, 0.0, 0.0, 4.06, 0.03, 0.02, 0.0, 0.48, 0.15, 0.05, 0.05, 0.0, 0.04, 0.06], "other_optical_frequencies_cm-1": [45, 60, 62, 66, 86, 87, 94, 124, 125, 128, 138, 140, 146, 147, 166, 170, 177, 198, 200, 202, 210, 219, 252, 254, 260, 264, 272, 368, 382, 382, 396, 396, 496, 496, 524, 530, 532, 690, 693, 700, 705, 992, 1003], "highest_polar_longitudinal_frequency_cm-1": 1013}, "structure": {"cell": {"a": 10.516, "b": 5.271, "c": 7.387}, "sites": [["Ba", "4c", 0.1958, 0.25, 0.0972], ["V", "4c", 0.0428, 0.25, 0.5485], ["O", "4c", 0.143, 0.25, 0.7142], ["O", "8d", 0.0932, 0.5073, 0.4058], ["Cl", "4c", 0.3956, 0.25, 0.4251]], "relaxed_in": "r²SCAN", "starting_structure": "a calculated one from the Materials Project"}, "ground_state": {"method": "r²SCAN", "program": "dft", "energy_above_hull_meV_per_atom": 0, "magnetic_order": "none"}, "notes_on_the_results": {"notes": ["Of the 8.87 that the ions add to the mean permittivity, 4.06 comes from the vibration at 273 cm⁻¹ (kinetic energy 80% O and 20% V), 0.97 from that at 115 cm⁻¹ (43% Ba, 29% V and 26% O) and 0.92 from that at 122 cm⁻¹ (50% Ba, 28% O and 21% V). The lowest vibration that adds 0.1 or more is at 90 cm⁻¹ (41% Ba, 34% V and 25% O), and adds 0.33. The polar vibrations' mean frequency, weighted by what each adds and taken over inverse squares, is 168 cm⁻¹.", "The lowest optical vibration's kinetic energy is 58% Ba, 15% Cl, 15% O and 12% V, and the highest one's 74% O and 26% V.", "The structure's symmetry forbids piezoelectricity."]}, "run_times": {"this_property": ["r²SCAN DFPT Γ-point phonons, permittivity and Born charges with their ground state (24 atoms, 36 k-points, further k-points of its own for the field's response): 69 s on 16 vCPUs (AMD EPYC)."]}}